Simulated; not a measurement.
{"formula": "K3SbS4", "space_group": "Cmc2_1", "property": "the optical frequencies, with the atoms that move in each", "method": {"name": "lattice dynamics at Γ, starting from the crystal as relaxed in r²SCAN0", "program": "our DFT code", "run_in": "r²SCAN0", "as_run": ["Our DFT code calculated the vibrations at Γ by perturbation theory in r²SCAN0, for the relaxed crystal. The force constants come from a coarser k-mesh than usual, and are corrected by the change that r²SCAN shows between the two."], "in_general": "The harmonic frequencies at the zone centre of the primitive cell are calculated in the ground state's own method and magnetic order, for a metal or an insulator. They leave out the longitudinal shift, anharmonicity and the rest of the zone, so they can't show that a crystal is stable. Against 15 or more crystals' measurements, r²SCAN's and HSE06's highest frequency was typically 2 or 3% off, more if soft. Our DFT code gives the force constants, or VASP the forces on displaced atoms, from which our own scripts take them. The scripts impose the crystal's symmetry and the acoustic sum rule, and find the modes."}, "notes": ["Our DFT code calculated the vibrations at Γ by perturbation theory in r²SCAN0, for the relaxed crystal. The force constants come from a coarser k-mesh than usual, and are corrected by the change that r²SCAN shows between the two."], "caution": "Some of these results are doubtful; see the notes after them.", "structure": {"cell": {"a": 10.705, "b": 11.367, "c": 7.704}, "sites": [["K", "4a", 0, 0.1972, 0], ["K", "8b", 0.2202, 0.4649, 0.0069], ["Sb", "4a", 0, 0.2571, 0.501], ["S", "4a", 0, 0.0742, 0.3632], ["S", "4a", 0, 0.407, 0.2938], ["S", "8b", 0.1773, 0.2736, 0.6744]], "relaxed_in": "r²SCAN0", "starting_structure": "a measured one from the Crystallography Open Database"}, "values": {"lowest_optical_vibration_at_Γ_in_cm⁻¹": 14, "highest_vibration_at_Γ_without_the_longitudinal_shift_in_cm⁻¹": 397}, "notes_on_the_results": {"notes": ["Optical vibrations at Γ in cm⁻¹, each with the element that has the largest share of its kinetic energy: 14 (74% K), 51 (45% K), 57 (45% Sb), 57 (81% K), 58 (84% K), 59 (40% Sb), 63 (56% K), 84 (77% K), 85 (81% K), 88 (59% K), 89 (56% K), 98 (56% K), 103 (84% K), 114 (88% K), 115 (80% K), 121 (61% S), 122 (83% S), 124 (52% S), 134 (72% K), 136 (50% K), 140 (51% S), 141 (76% K), 141 (84% K), 142 (64% K), 145 (54% S), 147 (73% K), 152 (54% K), 178 (95% S), 178 (95% S), 180 (95% S), 181 (99% S), 194 (75% S), 195 (77% S), 195 (77% S), 200 (85% S), 201 (80% S), 202 (81% S), 374 (98% S), 374 (99% S), 383 (77% S), 385 (77% S), 388 (76% S), 392 (73% S), 394 (73% S), 397 (73% S). In a polar crystal these are the transverse frequencies.", "The lowest frequency is too near zero to tell whether the crystal would distort, since for such a vibration a real one under 20 cm⁻¹ can't be told from an imaginary one.", "Each element's frequency in cm⁻¹, if one of its atoms moved in every primitive cell, all in step, with the other atoms held, as a root mean square over sites and directions: K 112, Sb 216 and S 239. The root mean square of all the frequencies at Γ, with the three acoustic ones as zero, is 198 cm⁻¹."], "on_the_method": {"caveats": ["The lowest frequency is too near zero to tell whether the crystal would distort, since for such a vibration a real one under 20 cm⁻¹ can't be told from an imaginary one."]}}, "run_times": {"this_calculation": ["Our DFT code, r²SCAN0 DFPT Γ-point phonons with their ground state (16 atoms, 3×3×3 k-mesh): 47 min on 32 vCPUs (AMD EPYC).", "Our DFT code, r²SCAN DFPT Γ-point phonons with their ground state, 2 runs (16 atoms): 45 s (3×3×3 k-mesh) and 49 s (32 k-points) on 16 vCPUs.", "Together these used 26 vCPU-hours."]}}